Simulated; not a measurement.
{"property": "core-level binding energies and their shifts (XPS)", "surface": "amorphous SiO₂ with 4.1 OH per nm²", "species": "EtSH (ethanethiol), adsorbed whole. No atom of it is within bonding distance of the surface. It accepts 1 hydrogen bond.", "structure_from": "r²SCAN+rVV10 in our DFT code relaxed it, after a search with a learned potential. It's the lowest structure found in which the adsorbate stays whole, and its reactions, which may lead lower, weren't searched for. In that functional it lies at -0.74 eV from the clean slab and the free adsorbate.", "series": ["Core levels after adsorption of H2S and the thiols, RSH, on amorphous SiO₂ with 4.1 OH per nm², changing the group R", "Core levels after adsorption of ethyl compounds, EtX, on amorphous SiO₂ with 4.1 OH per nm², changing the head group X", "Core levels after adsorption of EtSH on hydroxylated amorphous oxides, changing the oxide", "Core levels after adsorption of EtSH on hydroxylated SiO₂, changing its form and face", "Core levels after adsorption of EtSH on the metals, nitrides and oxides that meet in selective deposition, changing the surface", "Core levels after adsorption of EtSH on amorphous SiO₂, changing how the surface is ended"], "slab": "The slab was cut from a glass that the learned potential PET-MAD-S 1.6 quenched from the melt, and that r²SCAN+rVV10 relaxed to zero stress. Its lower part is held, and the cut bonds there are capped with H or OH. That potential chose which silanols to condense, and annealed the top, and r²SCAN+rVV10 then chose among several forms. Here its cell has 60 O, 29 Si, 18 H, 2 C and S in all, on 1.45 nm², which makes 0.69 of the added species per nm². This is one patch of 1.5 nm² of one glass, whose sites differ from each other and from other patches'. It has strained small rings, and hollows about 5 Å deep. The clean face is metastable, as a rearranged form of a slab of 101 atoms lies about 1.6 eV lower in r²SCAN+rVV10.", "definition": "A binding energy is the energy that takes one electron out of that atom's core shell, with the other electrons relaxed and the nuclei held, as in the main line of an X-ray photoelectron spectrum (XPS). It counts from the clean face's vacuum level, with the substrate's own lines held where they are on the clean face, as spectra are aligned in practice. A measured spectrum counts from the sample's Fermi level, and so lies several eV lower, so it's the distances between the lines here, the substrate's included, that compare with one. A shift is this line less the other, so that a positive one is a higher binding energy. Its initial-state part is the change in the depth of the shell's Kohn–Sham level without a hole, and its final-state part is the rest, which is negative where the hole is better screened. Satellites, multiplets and vibrations are left out.", "method": "Plane-wave PAW DFT in VASP 6.6.1, in r²SCAN, HSE06 and PBEsol, all on that one structure, with a cutoff of 450 eV, real-space projectors, Gaussian smearing of 0.05 eV, the Γ point, and the Coulomb kernel cut off across the vacuum. The PAW files are O, Si_GW, H, C and S_GW. Each energy is the difference of two self-consistent total energies, with and without the hole (ΔSCF). The hole is spherical and has no spin, and the rest of the core is frozen. The runs have no spin. The electron leaves the slab. Our own classical correction turns the thin slab, with a hole in every cell, into a thick solid with one hole. It treats the hole as a charge in a layered dielectric (after Komsa and Pasquarello, Phys. Rev. Lett. 110, 095505, 2013), whose permittivity is the slab's own answer to a field in r²SCAN. With a hole the bands' fillings are held, with few or no empty bands, so VASP's warnings of too few bands and of their order are expected. The energy is minimised until a step gains under 3 meV, or for at most 16 steps (twice, if those still gain over 30), in PBEsol from the ground state's orbitals, and then in each other functional from the last one's. That aims at the state which grows out of the ground state, though where the hole pulls an empty level down, electrons can drift into it. Charges are Bader's, from critic2, and count the hole's own. They're only a rough guide to a shift, since a hole makes its atom's basin swell, and the border between two atoms of one element moves easily. So a species' gain of Bader electrons overstates what the hole draws from the slab, most of all where its atom is bonded to the surface. A bond here is a distance within about 0.4 Å of the sum of two covalent radii.", "scale": "The calculation gives only differences, so each functional is made to match one measured line of each element, which no shift depends on: S 2p3/2 at 170.2 eV in H2S gas (as given by Jolly, 1980); C 1s at 290.84 eV in CH4 gas (as given by Wang and Chong, 2025); O 1s at 539.9 eV in H2O gas (as given by Ozaki et al., 2016); Si 2p3/2 at 107.1 eV in SiH4 gas (our estimate from the 107.3 eV that Ozaki et al., 2016 give for Si 2p, which we take for the doublet's centre).", "known_errors": "Our lab check was on OH, water and small molecules on oxides, half of them on TiO₂. r²SCAN missed 14 measured shifts between two lines of one element in one sample by 0.30 eV on average, or 11% of their mean size (HSE06 by 0.31 eV and PBEsol by 0.29 eV), and by 1.1 at most, and had the right sign in 14 of the 14 of 0.2 eV or more. It missed 4 distances between lines of unlike elements by 0.34 eV on average, or 0.16% (HSE06 by 0.26 eV and PBEsol by 0.53 eV), and by 0.5 at most. That met our own marks. It had no case like this one, with such a species on this sort of substrate, so these values' errors may be larger. On the molecules by which we chose the PAW files, r²SCAN's shifts differed on average from those of all-electron PySCF, whose whole core relaxes, by 0.29 eV for S (6%; 6 molecules; 0.05 eV in the final-state part alone), 0.05 eV for C (1%; 10 molecules; 0.03 eV in the final-state part alone), 0.03 eV for O (2%; 8 molecules; 0.05 eV in the final-state part alone) and 0.18 eV for Si (7%; 6 molecules; 0.11 eV in the final-state part alone). In tests on a few insulators and semiconductors, a line moved by 0.03 eV on average and 0.16 at most with the holes twice as far apart, at the same coverage (21 holes, in PBEsol); by 0.03 eV on average and 0.10 at most with a thicker slab (9 holes, in PBEsol); by 0.01 eV on average and 0.08 at most with a finer k-mesh (15 holes, in PBEsol); by 0.03 eV on average and 0.13 at most with a cutoff of 600 eV and exact projectors (9 holes, in r²SCAN). Between our thin slabs of one compound, the distance of the substrate's own lines from each other varies by up to about 0.4 eV (0.7 in SrTiO₃). No shift of a surface species from a free molecule was checked against measurements, and such a one also has the error of the face's vacuum level. The lines are for this coverage, and include the field of the species in the other cells. In three PBEsol tests outside metals, a quarter of the coverage moved a line by 0.14 to 0.37 eV, or 14 to 27% of the species' change to the vacuum level. A line also depends on its structure: bonds 0.02 Å shorter moved one molecule's Hf 4f by 0.22 eV.", "substrate": {"about": "Its own lines are of a hole on one atom near the clean slab's middle, which is only 5 Å under its outermost atoms, moved by their initial-state shifts to the mean of that element's atoms there.", "binding_energy_eV": {"Si 2p3/2": {"r²SCAN": 108.86, "HSE06": 108.91, "PBEsol": 108.59}, "O 1s": {"r²SCAN": 538.2, "HSE06": 538.17, "PBEsol": 538.16}}, "standard_deviation_of_those_atoms'_levels_in_r²SCAN_eV": {"Si": 0.18, "O": 0.16}, "electronic_permittivity_in_the_slab's_middle_in_r²SCAN": 2.3, "change_of_the_vacuum_level_from_the_clean_face's_in_r²SCAN_eV": 0.14}, "lines": [{"line": "S 2p3/2", "atom": "S1", "which_is": "S in EtSH (which has no bond to the surface), bonded to H and C", "atoms_like_it_with_itself": 1, "bond_lengths_ang": {"H": [1.35], "C": [1.83]}, "hydrogen_bonds": ["accepted from O, 2.18 Å from the H"], "height_over_the_clean_face's_outermost_heavy_atom_ang": 0.3, "binding_energy_eV": {"r²SCAN": 169.09, "HSE06": 169.11, "PBEsol": 169.09}, "shifts": [{"from": "free EtSH's S bonded to H and C", "eV": {"r²SCAN": -0.08, "HSE06": -0.08, "PBEsol": -0.13}, "initial-state_part_in_r²SCAN_eV": 0.82, "final-state_part_in_r²SCAN_eV": -0.9}], "in_r²SCAN": {"bader_charge_without_and_with_the_hole_e": [0.02, -0.03], "species'_gain_of_bader_electrons_with_the_hole": 0.1, "correction_for_the_hole's_images_already_included_eV": 2.33}}, {"line": "C 1s", "atom": "C2", "which_is": "C in EtSH (which has no bond to the surface), bonded to 2 H, C and S", "atoms_like_it_with_itself": 1, "bond_lengths_ang": {"H": [1.09, 1.09], "C": [1.51], "S": [1.83]}, "height_over_the_clean_face's_outermost_heavy_atom_ang": -0.6, "binding_energy_eV": {"r²SCAN": 291.07, "HSE06": 291.08, "PBEsol": 291.05}, "shifts": [{"from": "free EtSH's C bonded to 2 H, C and S", "eV": {"r²SCAN": -0.47, "HSE06": -0.47, "PBEsol": -0.53}, "initial-state_part_in_r²SCAN_eV": 0.37, "final-state_part_in_r²SCAN_eV": -0.84}], "in_r²SCAN": {"bader_charge_without_and_with_the_hole_e": [-0.06, -1.06], "species'_gain_of_bader_electrons_with_the_hole": 0.07, "correction_for_the_hole's_images_already_included_eV": 2.29}}, {"line": "C 1s", "atom": "C3", "which_is": "C in EtSH (which has no bond to the surface), bonded to 3 H and C", "atoms_like_it_with_itself": 1, "bond_lengths_ang": {"H": [1.09, 1.09, 1.09], "C": [1.51]}, "height_over_the_clean_face's_outermost_heavy_atom_ang": -1.2, "binding_energy_eV": {"r²SCAN": 290.09, "HSE06": 290.09, "PBEsol": 290.05}, "shifts": [{"from": "free EtSH's C bonded to 3 H and C", "eV": {"r²SCAN": -0.81, "HSE06": -0.82, "PBEsol": -0.87}, "initial-state_part_in_r²SCAN_eV": 0.08, "final-state_part_in_r²SCAN_eV": -0.89}], "in_r²SCAN": {"bader_charge_without_and_with_the_hole_e": [0.06, -1.09], "species'_gain_of_bader_electrons_with_the_hole": 0.07, "correction_for_the_hole's_images_already_included_eV": 2.24}}], "agreement_of_the_functionals": {"shifts_whose_sign_they_agree_on": 2, "shifts_whose_sign_they_disagree_on": 0, "other_shifts_within_0.1_eV_of_zero_in_one_or_more": 1, "their_mean_span": "0.06 eV, or 13% of the shifts' mean size"}, "structure": {"about": "In Å, with z along the outward normal. The atoms with lines are numbered, and the rest of the species and the slab's nearest atoms follow.", "cell_ang": [[12.048, 0.0, 0.0], [-0.184, 12.041, 0.0], [0.0, 0.0, 21.0]], "atoms": ["S1 0.00 0.00 0.00", "C2 0.30 -1.51 -0.98", "C3 1.70 -1.56 -1.55", "H 1.86 -2.50 -2.08", "H 1.86 -0.75 -2.27", "H 2.45 -1.48 -0.77", "H -0.46 -1.58 -1.76", "H 0.13 -2.33 -0.28", "H 0.47 0.88 -0.90", "H -2.07 0.52 -0.41", "O -0.03 2.74 -2.81", "O 4.26 -3.71 -1.58", "O -0.05 -2.51 -4.32", "O -0.32 0.15 -3.89", "O 0.95 -4.84 -3.26", "O 5.28 -1.65 -0.35", "Si -0.71 -1.11 -4.87", "O -2.94 0.91 -0.70", "H 5.55 -0.72 -0.47", "O -2.79 -3.66 -0.74", "Si 5.39 -2.57 -1.66", "Si -0.84 1.70 -3.79", "H -3.06 -3.06 -0.03", "O -3.31 -2.61 -3.13", "Si 0.01 -4.14 -4.40", "O -1.86 3.34 -1.12", "O 2.76 -5.78 -1.60", "O 5.11 -1.67 -3.01", "Si 4.15 -5.20 -2.15"]}, "run_times": ["the ground state of a slab in VASP, in PBEsol and then r²SCAN and then HSE06, with its answer to a field (110 atoms): 930 s on 16 vCPUs (AMD EPYC).", "a core hole of a slab in VASP, in PBEsol and then r²SCAN and then HSE06, 3 runs (110 atoms): 427 to 647 s each on 16 vCPUs (AMD EPYC, Intel Xeon)."]}